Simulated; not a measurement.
{"formula": "Ba8Ag2Ga", "space_group": "Cm", "property": "magnetic ground state among collinear orders", "method": {"name": "r²SCAN", "program": "dft", "known_error": "On metals with no moment on V to Ni or in an f shell in our tests, it told rightly whether a magnet has a net moment or is an antiferromagnet in 4 of 7, gave moments to 7 of 18 that have no magnetic order, and made weak magnets' moments several times too large. Its competing phases and elements may have used any of our builds. Put on one zero, their energies agreed within 0.13 meV per atom in nine of ten, but about one magnetic run in fifty ended in another state."}, "notes": ["The moments are spins alone, and a site's is that within a sphere whose radius is about 0.4 of its atom's shortest bond.", "A label such as Ba3 counts that element's sites, in the structure's order.", "The polarisation is averaged over about 0.1 eV.", "r²SCAN can give a metal moments that are too large, or that the real one lacks, and can choose the wrong order."], "caution": "Some of these results are doubtful; see the notes after them.", "values": {"magnetic_order": "ferromagnetic", "kind_of_order_is_decided_in_this_method": false, "net_moment_μB_per_formula_unit": 0.35, "magnetisation_T": 0.007, "site_moments_μB": {"Ba3": 0.05, "Ga": -0.12}, "spin_polarisation_at_fermi_level_percent": 23, "list_of_orders": [{"order": "parallel spins", "energy_meV_per_magnetic_atom": 0}, {"order": "no moments", "energy_meV_per_magnetic_atom": 175}]}, "structure": {"cell": {"a": 10.157, "b": 14.428, "c": 7.857, "beta": 107.6}, "sites": [["Ba", "2a", 0, 0, 0], ["Ba", "2a", 0.2899, 0, 0.6013], ["Ba", "4b", 0.1361, 0.3074, 0.777], ["Ba", "4b", 0.3514, 0.3664, 0.3987], ["Ba", "4b", 0.4332, 0.1408, 0.1514], ["Ag", "4b", 0.1515, 0.179, 0.3069], ["Ga", "2a", 0.6612, 0, 0.0396]], "relaxed_in": "r²SCAN", "starting_structure": "a calculated one from the Alexandria database"}, "ground_state": {"method": "r²SCAN", "program": "dft", "energy_above_hull_meV_per_atom": 67}, "notes_on_the_results": {"notes": ["By their coarse meshes of k-points, the list's energies can be several meV off.", "The magnetic order is undecided, since no order with opposed spins was tried. The values are for parallel spins.", "This is the lowest state found from two collinear starts. The list's distances and energies, per Ga, are from rougher runs with fewer k-points, on the structure relaxed from parallel spins. With the two compared states relaxed and with the full k-points, the best other state lies 153 meV per Ga higher."]}}